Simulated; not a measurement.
{"formula": "Rh5Cu", "space_group": "P4/mmm", "property": "orbital make-up of the electronic states", "method": {"name": "r²SCAN, with Löwdin's projections of the states", "program": "our DFT code", "known_error": "In our tests on 61 crystals, our DFT code and VASP agreed within 0.05 eV on a centre and 1 point on a share nine times in ten, but another choice of orbitals often changes a share by 10 to 60% of itself, and typically moves a centre by 0.1 eV, or by 0.3 for an early metal's d and 0.7 for a metal's p."}, "notes": ["Our DFT code projects the states on free atoms' orbitals, made orthogonal by Löwdin's method, and our own script averages over energy, so counts and shares are approximate.", "A shell's centre is the mean energy of the middle 80% of its filled states, over all its element's atoms, and its marks are the means around their 10% and 90% points. Its count includes its share of the bonds, so a formally empty shell has one too.", "Energies are from the Fermi level, and states are counted down to −12 eV. A shell may have gaps between its marks, so its centre is a mean and needn't be a level. Weight in a distant band can pull a mark far out, and the centre too.", "Densities of states are of both spins, and are converged to about 5%, except beside narrow peaks and in dips. Those at the Fermi level are averaged over about 0.1 eV, so beside a steep edge they take in its tail.", "The rest of the states lies in shells that aren't named, such as most elements' outer s, or in no orbital, as between the atoms. Most metals' empty p shells aren't projected on, so their neighbours' counts and shares take in part of that weight."], "values": {"filled_shells": {"Rh 4d": {"electrons_per_atom": 8.2, "centre_eV": -3.06, "lower_mark_eV": -5.5, "upper_mark_eV": -0.7}, "Cu 3d": {"electrons_per_atom": 9.7, "centre_eV": -2.76, "lower_mark_eV": -4.3, "upper_mark_eV": -1.3}}, "states_at_the_fermi_level_per_eV_per_atom": 1.26, "mean_states_per_eV_per_atom_in_ranges_from_the_fermi_level": {"−1.5 to 0 eV": 1.32, "−0.3 to 0 eV": 1.2, "0 to 0.3 eV": 1.41, "0 to 1.5 eV": 0.89}, "shares_at_the_fermi_level_percent": {"Rh 4d": 90, "Cu 3d": 5, "the rest": 5}, "states_at_the_fermi_level_per_eV_per_atom_of_its_element": {"Rh 4d": 1.36, "Cu 3d": 0.39}}, "structure": {"cell": {"a": 2.688, "c": 11.131}, "sites": [["Rh", "1a", 0, 0, 0], ["Rh", "2g", 0, 0, 0.3382], ["Rh", "2h", 0.5, 0.5, 0.1716], ["Cu", "1d", 0.5, 0.5, 0.5]], "relaxed_in": "r²SCAN", "starting_structure": "a calculated one from the Alexandria database"}, "ground_state": {"method": "r²SCAN", "program": "our DFT code", "energy_above_hull_meV_per_atom": 35, "magnetic_order": "none"}, "notes_on_the_results": {"notes": ["Within 1.5 eV of the Fermi level the density of states, per eV and atom and averaged over about 0.1 eV, is highest (1.64) at −1.05 eV. Within 1.5 eV of the Fermi level it is lowest (0.25) at the upper end of that range."]}, "run_times": {"this_property": ["Our DFT code, r²SCAN single point with density of states (6 atoms, 676 k-points, 3,456-point k-mesh for the density of states): 36 s on 4 vCPUs (AMD EPYC)."]}}